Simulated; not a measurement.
{"formula": "SrRhBi", "space_group": "Pnma", "property": "Bader charges", "method": {"name": "r²SCAN+rVV10, with Bader's analysis of the density", "program": "our DFT code", "known_error": "In our tests on over 100 crystals, our DFT code's and VASP's mean charges of an element differed by 0.01 e in the median, and by about 0.3 e at most, in perchlorates, where our DFT code's match a calculation with all the electrons."}, "notes": ["A Bader charge is not an oxidation state: in a salt it's usually smaller, and in an alloy it also counts how the atoms share the space.", "Our own script averages the atoms' charges, and gives any maximum of the density on a bond between two like atoms of a non-metal or metalloid to those atoms.", "Electrons between the atoms, as in an electride, count as an atom's unless the density has a maximum there.", "The values leave out spin–orbit coupling."], "values": {"mean_charges_e": {"Sr": 1.33, "Rh": -0.95, "Bi": -0.37}, "mean_basin_volumes_Å3": {"Sr": 18.9, "Rh": 25.7, "Bi": 29.6}}, "structure": {"cell": {"a": 7.748, "b": 4.807, "c": 7.975}, "sites": [["Sr", "4c", 0.0178, 0.25, 0.1911], ["Rh", "4c", 0.3112, 0.25, 0.9091], ["Bi", "4c", 0.1789, 0.25, 0.586]], "relaxed_in": "r²SCAN+rVV10", "starting_structure": "a calculated one from the Alexandria database"}, "ground_state": {"method": "r²SCAN+rVV10", "program": "our DFT code", "energy_above_hull_meV_per_atom": 72, "magnetic_order": "none"}, "notes_on_the_results": {"notes": ["The remaining notes are on the crystal's structure and ground state.", "Another structure of this formula, one from Alexandria in space group P2_1/c, lies 9 meV per atom below the crystal."]}, "run_times": {"this_property": ["Our DFT code, r²SCAN+rVV10 single point with Bader charges (12 atoms, 300 k-points): 13 s on 16 vCPUs (AMD EPYC)."]}}